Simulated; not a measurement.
{"formula": "InMoO4", "space_group": "P2_1/c", "property": "Bader charges", "method": {"name": "r²SCAN+U (U = 2.7 eV on Mo), with Bader's analysis of the density", "program": "our DFT code", "known_error": "In our tests on over 100 crystals, our DFT code's and VASP's mean charges of an element differed by 0.01 e in the median, and by about 0.3 e at most, in perchlorates, where our DFT code's match a calculation with all the electrons."}, "notes": ["Sites are numbered by element in the order of the structure's list, and are given only where an element's atoms differ by 0.05 e or more.", "A Bader charge is not an oxidation state: in a salt it's usually smaller, and in an alloy it also counts how the atoms share the space.", "Our own script averages the atoms' charges, and gives any maximum of the density on a bond between two like atoms of a non-metal or metalloid to those atoms.", "The remaining notes are on the crystal's structure and ground state.", "The gap in r²SCAN+U may be too narrow, but a U on Mo or W can also open a gap in a crystal that is really a metal.", "r²SCAN+U can choose the wrong magnetic order, or give one to a crystal that really has none.", "A U can give moments to a compound with one d electron that really has none, as it does the metal SrVO₃, and VO₂, whose ions really pair."], "caution": "The crystal's structure or ground state is in some doubt; see the notes after the results.", "values": {"mean_charges_e": {"In": 2.03, "Mo": 2.69, "O": -1.18}, "charges_of_unlike_sites_e": {"O1": -1.22, "O2": -1.17, "O3": -1.19, "O4": -1.13}, "mean_basin_volumes_Å3": {"In": 11.7, "Mo": 9.6, "O": 12.7}}, "structure": {"cell": {"a": 7.453, "b": 5.256, "c": 7.497, "beta": 101.06}, "sites": [["In", "4e", 0.1613, 0.2385, 0.3469], ["Mo", "4e", 0.3291, 0.748, 0.6679], ["O", "4e", 0.1026, 0.5738, 0.1884], ["O", "4e", 0.1954, 0.0547, 0.091], ["O", "4e", 0.3103, 0.6071, 0.9275], ["O", "4e", 0.4429, 0.1006, 0.7916]], "relaxed_in": "r²SCAN+U (U = 2.7 eV on Mo)", "starting_structure": "a calculated one from the Alexandria database"}, "ground_state": {"method": "r²SCAN+U", "program": "our DFT code", "energy_above_hull_meV_per_atom": 26, "magnetic_order": "ferromagnetic"}, "notes_on_the_results": {"notes": ["The remaining notes are on the crystal's structure and ground state.", "Another structure of this formula, one from Alexandria in space group Cmmm, lies 18 meV per atom below the crystal."]}, "run_times": {"this_property": ["Our DFT code, r²SCAN+U single point with Bader charges (24 atoms, 128 k-points, spin-polarised): 47 s on 16 vCPUs (AMD EPYC)."]}}